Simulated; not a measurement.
{"material": "amorphous SiO₂/largely crystalline HfO₂ with an oxide layer of 50% C and 50% Gd", "family": "dipole layers between amorphous silica and largely crystalline hafnia", "design": {"dopant": "Gd", "codopant": "C", "share": 50}, "added_cations_1e14_per_cm2": {"C": 3.63, "Gd": 3.63}, "method": "Learned potentials made this structure. NEP89 quenched the two films, and PET-MAD relaxed them, and then, with every mass set to 25 u, melted the middle of the stack at 5000 K, held it at 3200 K for 4.5 ps, cooled it to 1400 K in 9 ps and then to 100 K, and relaxed it. r²SCAN in VASP at 420 eV (PAW, Γ point, dipole correction) then relaxed it for up to 12 steps, towards 0.12 eV/Å. Atoms tagged 0 stayed where the potentials put them, and those tagged 2 moved as one body. A threshold shift is the vacuum step of a blank, which is the same stack with a layer of HfO₂, less this stack's. The learned potential is poor for open 4f shells, so it melted Y in place of Gd, and only the DFT relaxation tells the two apart. There Gd is trivalent, with its 4f electrons held in the core, so their levels are left out of the gap. In trials with C alone, no chain of bonds joined the silica to the hafnia in 12 of 16 cells. The shift of such a cell is that of two separate faces with the oxide between them, and not of a bonded gate stack. About half of the carbon was free CO₂. Our DFT code has no PAW file of Eu, Gd or Yb with 4f in the core, so VASP calculated these cells. The undoped ones are our DFT code's.", "check_against_measurements": "This method missed its check: for six elements, differences between mean shifts were 0.32 V off, where 0.25 was allowed and predicting no change gives 0.44. That supports a large change's direction, and not its size. The other quantities are unchecked. No measured shift was compared for C. Measured with Gd alone, in other stacks: about −0.35 V from a cap of unknown dose, though +0.11 V without the gate's silicon overlayer (Caraveo-Frescas et al., Applied Physics Letters, 2012).", "limits": "There is no silicon channel, gate metal or fixed charge, and the layer was put at the interface by hand. The potentials have no explicit long-range electrostatics. PET-MAD's energies favour large dipoles more than r²SCAN's do, so it probably exaggerates differences between layers. The slab's free faces can set its gap. The melt's height is fixed by an assumed volume for each oxide, which the added thickness mostly repeats.", "note": "This is one small glass. Its step scatters from glass to glass by 0.6 to 1.2 V, depending on the layer, so only the mean of many is a prediction. A state's shares are of its weight inside VASP's PAW spheres, and another division would give other shares.", "zero_of_the_shifts": "The blank only adds HfO₂ to HfO₂, which should shift nothing, yet its vacuum step lies 0.26 ± 0.05 V from that of the stack with no layer, for an unknown cause. So the zero of these shifts is unsure by about that much, and those from the blank were mostly more negative than the measured ones.", "threshold_shift_of_all_cells_V": {"mean": -0.53, "standard_error": 0.09, "cells": 125, "mean_from_the_stack_with_no_layer": -0.276}, "r2SCAN": {"vacuum_step_hafnia_less_silica_eV": -1.62, "slab_gap_eV": 4.055, "highest_filled_state_shares": {"Si": 0.01, "O": 0.94, "Hf": 0.0, "C": 0.0, "Gd": 0.06}, "lowest_empty_state_shares": {"Si": 0.0, "O": 0.14, "Hf": 0.86, "C": 0.0, "Gd": 0.0}, "threshold_shift_V": 0.353, "largest_force_left_eV_per_angstrom": 0.211, "dopants": {"C": {"effective_coordination_number": 2.72, "oxygen_bond_angstrom": 1.257, "share_of_its_oxygens_on_Si": 0.0, "share_of_its_oxygens_on_Hf": 0.55}, "Gd": {"effective_coordination_number": 5.62, "oxygen_bond_angstrom": 2.3, "share_of_its_oxygens_on_Si": 0.3, "share_of_its_oxygens_on_Hf": 0.57}}, "Si_O_Si_bridges": 45, "oxygens_on_one_Si": 6, "O_O_bonds": 0}, "structure_from_the_learned_potentials": {"cell_angstrom": [10.5, 10.5, 30.0], "elements": "Si O Si O O O O O O Si O O Si O O O Si O O O Si O O O Si O O O O O Si O Si Si Si Si Si Si O O O O O Si Si O O O Si O O Si O Si Si O O Si O Si O O O O Si O O O O O Si O O O O Hf O O O O Hf O O Hf O Hf Hf O O O O O Hf O Hf O Hf O Hf Hf Hf O Hf O Hf O Hf O Hf O O Hf O O Hf O Hf O O O O O O Hf Hf Hf Hf O O O O Hf O O O O O O O O O Hf O O O C O O O O O Gd C Gd O O Gd C Gd C O O O O O O", "tags": "1101011001111011100000001111101011110001110010010010100110011011100100011222211212221212111121121112121222112221121122111211122112222222111122121111111111111111111111", "positions_angstrom": [[8.019, 4.927, 13.986], [7.551, 4.796, 12.436], [9.562, 9.841, 6.639], [10.214, 7.699, 12.355], [8.583, 8.67, 6.031], [0.307, 3.735, 12.245], [1.757, 1.643, 12.221], [3.155, 3.699, 8.194], [9.185, 4.072, 5.934], [3.622, 5.507, 11.551], [2.38, 0.134, 10.102], [0.224, 10.09, 11.503], [7.667, 7.669, 9.822], [2.905, 9.26, 7.927], [3.816, 8.493, 10.384], [6.152, 3.771, 10.167], [2.587, 9.115, 9.517], [1.441, 1.63, 7.63], [7.373, 2.01, 6.114], [2.531, 6.176, 7.644], [7.741, 3.559, 6.565], [5.068, 5.57, 7.924], [2.299, 7.861, 5.703], [6.284, 1.317, 8.385], [1.767, 0.126, 11.605], [1.417, 2.964, 9.949], [9.181, 8.21, 10.058], [5.216, 5.54, 11.784], [6.396, 0.05, 12.25], [8.574, 0.166, 7.656], [6.509, 8.962, 12.275], [7.752, 3.458, 8.221], [3.642, 8.334, 12.015], [6.933, 2.559, 9.361], [6.606, 5.025, 11.129], [7.233, 1.437, 12.271], [7.122, 0.737, 7.129], [2.515, 6.272, 6.026], [0.587, 4.054, 7.65], [2.632, 9.546, 12.488], [7.577, 1.826, 10.68], [3.352, 5.677, 9.98], [2.121, 0.061, 5.726], [1.067, 1.28, 6.061], [9.195, 7.782, 13.644], [4.037, 5.784, 5.55], [10.129, 0.573, 5.726], [1.265, 8.255, 10.021], [3.575, 5.255, 8.478], [0.416, 9.106, 7.151], [5.971, 4.681, 18.489], [7.108, 8.424, 6.73], [8.931, 6.248, 14.162], [5.492, 5.781, 6.363], [1.964, 9.177, 6.601], [6.669, 8.508, 10.741], [5.057, 8.43, 12.786], [1.657, 3.068, 8.366], [7.347, 8.009, 8.289], [1.61, 3.206, 11.533], [7.406, 6.101, 10.191], [6.373, 9.893, 6.57], [3.043, 6.833, 12.308], [6.367, 2.403, 13.247], [10.459, 8.536, 10.985], [0.985, 2.749, 5.352], [1.237, 5.369, 5.478], [8.606, 1.158, 13.077], [6.233, 7.219, 6.097], [6.572, 4.59, 6.037], [0.334, 4.105, 6.049], [7.731, 8.37, 13.163], [2.012, 9.136, 19.643], [2.379, 8.186, 22.828], [0.616, 3.253, 24.643], [4.128, 7.073, 23.114], [5.873, 5.666, 22.629], [0.671, 1.251, 20.676], [4.028, 6.852, 21.039], [7.632, 0.446, 24.58], [5.83, 0.437, 20.508], [4.124, 3.257, 24.641], [0.622, 0.444, 24.586], [4.121, 1.822, 23.116], [7.65, 7.019, 20.905], [0.628, 7.07, 23.121], [0.464, 2.548, 19.02], [7.619, 3.256, 24.639], [7.503, 4.472, 20.636], [6.087, 9.94, 18.637], [3.262, 10.365, 15.976], [7.472, 9.616, 20.739], [9.37, 4.406, 24.216], [4.305, 4.405, 20.483], [5.815, 5.705, 20.434], [2.366, 0.409, 22.631], [9.195, 0.174, 20.464], [5.69, 7.269, 19.071], [7.67, 2.958, 19.322], [2.37, 4.405, 24.216], [3.658, 8.034, 19.33], [5.871, 2.937, 22.821], [9.206, 5.747, 20.416], [4.12, 5.697, 24.582], [0.618, 1.819, 23.114], [4.134, 8.505, 24.643], [7.294, 5.269, 17.176], [3.87, 8.821, 17.371], [5.873, 4.407, 24.21], [7.627, 8.506, 24.641], [5.878, 8.189, 22.819], [7.429, 8.388, 19.111], [0.572, 6.354, 20.882], [9.371, 5.666, 22.635], [2.448, 5.384, 20.518], [3.375, 1.052, 18.627], [9.381, 9.658, 24.212], [9.381, 8.187, 22.827], [0.976, 2.815, 16.966], [7.992, 3.493, 17.325], [2.711, 6.358, 18.873], [0.632, 8.502, 24.648], [8.446, 0.371, 16.249], [4.817, 0.42, 17.31], [2.649, 0.297, 20.453], [7.623, 1.822, 23.11], [5.88, 9.655, 24.211], [8.402, 6.443, 18.452], [5.954, 1.961, 19.091], [5.875, 0.413, 22.629], [7.619, 5.698, 24.588], [7.627, 7.072, 23.115], [4.124, 0.446, 24.584], [2.369, 2.934, 22.831], [9.376, 0.412, 22.624], [2.364, 5.661, 22.633], [1.806, 8.728, 16.491], [4.311, 9.573, 20.624], [4.162, 1.612, 21.06], [9.738, 4.009, 19.509], [0.622, 5.694, 24.593], [2.379, 9.655, 24.216], [7.667, 1.621, 21.004], [9.37, 2.94, 22.823], [6.355, 10.336, 15.895], [7.512, 10.003, 16.344], [9.803, 8.6, 14.865], [2.037, 3.616, 19.558], [0.609, 1.148, 15.48], [0.737, 0.758, 17.654], [3.535, 4.626, 16.545], [4.163, 3.218, 18.639], [2.83, 4.455, 15.633], [10.256, 2.251, 13.637], [8.776, 3.584, 14.501], [2.13, 4.297, 14.734], [6.974, 2.29, 15.27], [2.91, 9.288, 16.571], [10.173, 9.356, 16.785], [0.796, 1.574, 16.642], [2.919, 4.094, 11.935], [6.864, 5.024, 15.204], [5.13, 2.211, 16.581], [9.112, 1.528, 18.985], [9.372, 9.229, 19.055], [7.755, 8.85, 16.884]]}, "structure_after_r2SCAN": {"cell_angstrom": [10.5, 10.5, 30.0], "elements": "Si O Si O O O O O O Si O O Si O O O Si O O O Si O O O Si O O O O O Si O Si Si Si Si Si Si O O O O O Si Si O O O Si O O Si O Si Si O O Si O Si O O O O Si O O O O O Si O O O O Hf O O O O Hf O O Hf O Hf Hf O O O O O Hf O Hf O Hf O Hf Hf Hf O Hf O Hf O Hf O Hf O O Hf O O Hf O Hf O O O O O O Hf Hf Hf Hf O O O O Hf O O O O O O O O O Hf O O O C O O O O O Gd C Gd O O Gd C Gd C O O O O O O", "tags": "1101011001111011100000001111101011110001110010010010100110011011100100011222211212221212111121121112121222112221121122111211122112222222111122121111111111111111111111", "positions_angstrom": [[8.047, 5.011, 13.806], [7.62, 4.807, 12.265], [9.562, 9.841, 6.639], [10.223, 7.773, 12.287], [8.583, 8.67, 6.031], [0.309, 3.72, 12.183], [1.803, 1.652, 12.214], [3.155, 3.699, 8.194], [9.185, 4.072, 5.934], [3.641, 5.501, 11.548], [2.437, 0.149, 10.105], [0.221, 10.173, 11.444], [7.658, 7.653, 9.802], [2.905, 9.26, 7.927], [3.801, 8.472, 10.398], [6.097, 3.757, 10.107], [2.605, 9.13, 9.511], [1.441, 1.63, 7.63], [7.373, 2.01, 6.114], [2.531, 6.176, 7.644], [7.741, 3.559, 6.565], [5.068, 5.57, 7.924], [2.299, 7.861, 5.703], [6.284, 1.317, 8.385], [1.791, 0.147, 11.59], [1.454, 2.952, 9.949], [9.141, 8.275, 10.041], [5.242, 5.556, 11.735], [6.294, 0.054, 12.068], [8.574, 0.166, 7.656], [6.458, 8.974, 12.226], [7.752, 3.458, 8.221], [3.619, 8.32, 12.028], [6.918, 2.563, 9.325], [6.6, 5.025, 11.025], [7.098, 1.454, 12.149], [7.122, 0.737, 7.129], [2.515, 6.272, 6.026], [0.587, 4.054, 7.65], [2.59, 9.522, 12.478], [7.605, 1.845, 10.62], [3.338, 5.668, 9.982], [2.121, 0.061, 5.726], [1.067, 1.28, 6.061], [9.187, 7.863, 13.549], [4.037, 5.784, 5.55], [10.129, 0.573, 5.726], [1.246, 8.313, 9.979], [3.575, 5.255, 8.478], [0.416, 9.106, 7.151], [5.922, 4.848, 18.174], [7.108, 8.424, 6.73], [8.943, 6.325, 14.033], [5.492, 5.781, 6.363], [1.964, 9.177, 6.601], [6.609, 8.402, 10.738], [5.028, 8.453, 12.81], [1.657, 3.068, 8.366], [7.347, 8.009, 8.289], [1.648, 3.205, 11.525], [7.411, 6.07, 10.069], [6.373, 9.893, 6.57], [3.052, 6.812, 12.322], [6.19, 2.492, 12.984], [10.442, 8.612, 10.924], [0.985, 2.749, 5.352], [1.237, 5.369, 5.478], [8.368, 1.189, 13.13], [6.233, 7.219, 6.097], [6.572, 4.59, 6.037], [0.334, 4.105, 6.049], [7.718, 8.463, 13.105], [1.966, 9.362, 19.138], [2.28, 8.424, 22.41], [0.517, 3.491, 24.225], [4.028, 7.311, 22.697], [5.774, 5.904, 22.211], [0.58, 1.507, 20.318], [3.942, 7.109, 20.624], [7.533, 0.684, 24.162], [5.727, 0.665, 20.104], [4.024, 3.495, 24.223], [0.523, 0.682, 24.168], [4.022, 2.06, 22.698], [7.548, 7.264, 20.528], [0.528, 7.308, 22.703], [0.35, 2.806, 18.692], [7.52, 3.494, 24.221], [7.414, 4.732, 20.296], [5.931, 10.102, 18.281], [3.272, 10.458, 15.498], [7.358, 9.882, 20.344], [9.271, 4.644, 23.798], [4.184, 4.668, 20.124], [5.718, 5.91, 20.057], [2.267, 0.648, 22.213], [9.085, 0.43, 20.097], [5.644, 7.433, 18.657], [7.591, 3.225, 18.98], [2.27, 4.643, 23.798], [3.643, 8.276, 18.907], [5.772, 3.175, 22.403], [9.118, 5.999, 20.036], [4.021, 5.935, 24.164], [0.518, 2.057, 22.696], [4.035, 8.743, 24.225], [7.202, 5.526, 16.858], [3.907, 8.924, 16.911], [5.774, 4.645, 23.792], [7.528, 8.744, 24.223], [5.779, 8.428, 22.402], [7.335, 8.603, 18.771], [0.481, 6.632, 20.49], [9.272, 5.904, 22.218], [2.351, 5.658, 20.099], [3.373, 1.177, 18.233], [9.282, 9.896, 23.794], [9.282, 8.425, 22.41], [0.847, 2.925, 16.616], [7.984, 3.8, 17.035], [2.628, 6.643, 18.471], [0.533, 8.74, 24.23], [8.484, 0.486, 16.044], [4.743, 0.554, 16.878], [2.559, 0.49, 20.034], [7.524, 2.06, 22.692], [5.781, 9.893, 23.793], [8.353, 6.661, 18.116], [5.936, 2.162, 18.723], [5.776, 0.651, 22.211], [7.52, 5.936, 24.17], [7.528, 7.311, 22.698], [4.025, 0.684, 24.167], [2.27, 3.172, 22.413], [9.277, 0.65, 22.207], [2.265, 5.899, 22.215], [1.842, 8.785, 16.028], [4.199, 9.802, 20.26], [4.047, 1.857, 20.625], [9.637, 4.245, 19.223], [0.522, 5.932, 24.175], [2.28, 9.893, 23.799], [7.572, 1.866, 20.626], [9.271, 3.178, 22.405], [6.378, 10.519, 15.577], [7.519, 10.149, 16.075], [9.782, 8.687, 14.757], [1.915, 3.888, 19.169], [0.627, 1.074, 15.312], [0.761, 0.921, 17.514], [3.284, 4.749, 16.356], [4.086, 3.369, 18.314], [2.499, 4.797, 15.481], [10.172, 2.195, 13.519], [8.78, 3.667, 14.332], [1.737, 4.852, 14.608], [6.924, 2.399, 14.992], [2.938, 9.364, 16.097], [10.259, 9.432, 16.657], [0.773, 1.64, 16.431], [2.949, 4.089, 11.956], [6.81, 5.155, 14.918], [5.042, 2.362, 16.243], [9.027, 1.776, 18.625], [9.292, 9.415, 18.793], [7.686, 8.981, 16.618]]}, "run_times": ["melt and quench of 2 cells with the learned potential PET-MAD, 64 runs (166 atoms): 3,452 to 7,091 s each on 4 vCPUs (AMD EPYC).", "r²SCAN relaxation in VASP, 126 runs (166 atoms): 1,033 to 8,499 s each on 16 vCPUs (AMD EPYC, Intel Xeon).", "HSE06 single point in VASP, 4 runs (166 atoms): 1,476 to 3,916 s each on 16 vCPUs (AMD EPYC)."]}